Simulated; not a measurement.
{"material": "amorphous Si₀.₆Pr₀.₄O₁.₈ on SiGe₃", "family": "amorphous insulators on silicon, germanium and other cubic channels", "design": {"channel": "SiGe3", "host": "Si", "guest": "Pr", "share": 0.4, "nitrogen": 0}, "what": "one cell of amorphous Si₀.₆Pr₀.₄O₁.₈", "formula": "Pr16O72Si24", "method": "Quenched from the melt with the learned potential PET-MAD, which also gave the vibrations, and relaxed with its cell in r²SCAN (our DFT code). The gap with vibrations is from one snapshot, so its difference from the gap at rest is noisy. A gap is at Γ. It passes over one filled level for every 20 anions, and up to as many empty ones that are spread over fewer than ten atoms. The optical permittivity is from r²SCAN in VASP.", "check_against_measurements": {"summary": "This method failed its check, against internal photoemission from one group on 12 channels and photoemission from seven groups on silicon. Between channels, a change in the insulator's conduction edge over the channel's valence edge was 0.68 eV off (root mean square), where 0.5 was allowed and predicting no change gives 0.70. A change of insulator was 0.69 eV off for electrons, against 0.64, and 0.87 for holes, against 0.92. Without silica, both were about twice as far off as predicting no change. Against internal photoemission, the conduction edges of insulators other than silica lay 0.5 eV too low on silicon, on average, and 0.5 eV too high on germanium. Barriers for holes were 0.7 eV too high on average, and Al₂O₃'s and HfO₂'s on silicon 0.9 to 2.3 eV too high. Nine of the alloy channels weren't compared, SiGe among them. The channel's gap, which the barrier for electrons subtracts, is unchecked, as are the density, the permittivity and the bonds.", "properties": {}}, "known_limit": "Where our DFT code holds a lanthanide's 4f shell in the core, it uses pslibrary's PAW files with an added f projector. That projector was set by agreement with VASP, so a repeat in VASP isn't wholly independent.", "caveats": ["The learned potential treated Pr as La. DFT has Pr with its 4f shell in the core, so the edges leave out any 4f levels.", "By our own rule, a cell is partly crystallised if its cations' strongest Bragg peak is over half a perfect crystal's. Glassy ones have 0.15 to 0.4 of it, and some lie between.", "The hybrid's gaps of these glasses can miss those of real films by about 2 eV either way. Silica's is 9.9 eV against a measured 8.9 (Afanas'ev and Stesmans, 2000)."], "quench_ps": 14.1, "partly_crystallised": false, "density_g_cm3": 4.209, "optical_permittivity_zz": 2.947, "gap_ev": {"r2scan": 5.111, "hse06": 6.204, "dielectric_dependent_pbe0": 7.819, "dielectric_dependent_pbe0_with_vibrations": 7.459}, "cations": {"Pr": {"anions_around": 7.438, "median_bond_angstrom": 2.487}, "Si": {"anions_around": 4.0, "median_bond_angstrom": 1.626}}, "largest_force_left_ev_angstrom": 0.02, "structure_from_learned_potential": {"lattice_angstrom": [[11.836, 0.0, 0.0], [0.0, 11.836, 0.0], [0.0, 0.0, 11.836]], "sites_fractional": [["Si", 0.011, 0.8666, 0.1207], ["Pr", 0.9884, 0.6233, 0.3067], ["O", 0.0065, 0.7024, 0.6615], ["Si", 0.8167, 0.6115, 0.8527], ["O", 0.0503, 0.8701, 0.8059], ["O", 0.8645, 0.0949, 0.3508], ["Si", 0.982, 0.172, 0.8122], ["Si", 0.6075, 0.9417, 0.0233], ["Si", 0.2394, 0.5964, 0.8409], ["O", 0.2392, 0.9957, 0.8138], ["Si", 0.2485, 0.4917, 0.1646], ["O", 0.3418, 0.2481, 0.4124], ["O", 0.0439, 0.0816, 0.7253], ["O", 0.5198, 0.4543, 0.7313], ["O", 0.1862, 0.663, 0.9464], ["O", 0.4419, 0.121, 0.6135], ["O", 0.5568, 0.4693, 0.4998], ["O", 0.0404, 0.7973, 0.4308], ["O", 0.9636, 0.3014, 0.303], ["Si", 0.5641, 0.3181, 0.0253], ["O", 0.7538, 0.3948, 0.5764], ["O", 0.2102, 0.2299, 0.2375], ["O", 0.0754, 0.3955, 0.6274], ["Si", 0.1389, 0.8367, 0.3432], ["O", 0.7773, 0.6621, 0.5219], ["Si", 0.3197, 0.7197, 0.2341], ["O", 0.2261, 0.4167, 0.0535], ["O", 0.6938, 0.3577, 0.3544], ["O", 0.7857, 0.8786, 0.4263], ["O", 0.8829, 0.8954, 0.6686], ["O", 0.9952, 0.3495, 0.0755], ["Si", 0.6831, 0.2995, 0.231], ["Si", 0.5758, 0.1456, 0.603], ["Pr", 0.5901, 0.6286, 0.6182], ["O", 0.3526, 0.5256, 0.8722], ["O", 0.4185, 0.8406, 0.8333], ["Si", 0.1243, 0.97, 0.7459], ["Si", 0.2539, 0.316, 0.3327], ["O", 0.7742, 0.6073, 0.9797], ["Pr", 0.9015, 0.5326, 0.6209], ["Pr", 0.6491, 0.0158, 0.3419], ["Si", 0.4269, 0.1063, 0.085], ["O", 0.7337, 0.5753, 0.748], ["O", 0.6027, 0.753, 0.4363], ["O", 0.0731, 0.9004, 0.2428], ["O", 0.3262, 0.6078, 0.1558], ["Pr", 0.7713, 0.7495, 0.1119], ["O", 0.8556, 0.1941, 0.7653], ["O", 0.462, 0.0915, 0.215], ["Si", 0.9808, 0.1604, 0.3076], ["Pr", 0.0381, 0.5364, 0.0104], ["O", 0.4882, 0.0064, 0.0085], ["O", 0.6743, 0.2625, 0.9664], ["O", 0.978, 0.1272, 0.9397], ["Pr", 0.2989, 0.0613, 0.3134], ["Pr", 0.193, 0.7099, 0.5649], ["O", 0.5396, 0.4319, 0.9479], ["Pr", 0.7145, 0.3399, 0.7913], ["Si", 0.1423, 0.4493, 0.5153], ["O", 0.2638, 0.3148, 0.7199], ["Pr", 0.1439, 0.2174, 0.0503], ["O", 0.5871, 0.2543, 0.5167], ["O", 0.0947, 0.9097, 0.0271], ["O", 0.1949, 0.7154, 0.3038], ["O", 0.26, 0.6788, 0.7357], ["O", 0.4705, 0.9336, 0.4051], ["O", 0.1486, 0.4908, 0.8142], ["O", 0.5865, 0.3602, 0.1547], ["O", 0.3074, 0.4262, 0.2715], ["O", 0.0741, 0.1083, 0.3937], ["Si", 0.47, 0.8002, 0.4286], ["Pr", 0.736, 0.0, 0.7479], ["O", 0.2619, 0.5026, 0.5506], ["O", 0.5327, 0.6422, 0.8411], ["O", 0.1528, 0.3582, 0.4176], ["O", 0.4134, 0.7182, 0.3344], ["O", 0.3231, 0.8358, 0.1668], ["Si", 0.5393, 0.7809, 0.8472], ["O", 0.2936, 0.0776, 0.0723], ["Pr", 0.2708, 0.8721, 0.9801], ["Pr", 0.3714, 0.9421, 0.6653], ["O", 0.5922, 0.8111, 0.9731], ["Pr", 0.8283, 0.1096, 0.0756], ["O", 0.6244, 0.1798, 0.7266], ["Pr", 0.9554, 0.9753, 0.4869], ["O", 0.8841, 0.9177, 0.1138], ["O", 0.9819, 0.7288, 0.1241], ["O", 0.6721, 0.1651, 0.2275], ["O", 0.8002, 0.3102, 0.159], ["Si", 0.4838, 0.5113, 0.8509], ["O", 0.9146, 0.5161, 0.8316], ["O", 0.6522, 0.0412, 0.5608], ["Si", 0.654, 0.3743, 0.4847], ["O", 0.1676, 0.9207, 0.6247], ["O", 0.704, 0.9991, 0.9446], ["O", 0.1213, 0.5327, 0.1975], ["O", 0.0574, 0.5525, 0.4841], ["Si", 0.9214, 0.3678, 0.1888], ["O", 0.7834, 0.6978, 0.3001], ["O", 0.0626, 0.2865, 0.8207], ["Pr", 0.3954, 0.3459, 0.5826], ["O", 0.4583, 0.2293, 0.0281], ["O", 0.8964, 0.5006, 0.198], ["Si", 0.7434, 0.7491, 0.4204], ["O", 0.2344, 0.9024, 0.4096], ["O", 0.6539, 0.9241, 0.15], ["O", 0.0005, 0.1316, 0.1738], ["Si", 0.9525, 0.7996, 0.7397], ["O", 0.4174, 0.7687, 0.5532], ["O", 0.8674, 0.7414, 0.8327], ["Si", 0.1453, 0.3691, 0.7473], ["O", 0.6174, 0.8245, 0.7435]]}, "structure_after_r2scan": {"lattice_angstrom": [[12.201, 0.211, 0.06], [0.211, 10.95, 0.005], [0.06, 0.005, 12.055]], "sites_fractional": [["Si", 0.0188, 0.8939, 0.1291], ["Pr", 0.9996, 0.6013, 0.3177], ["O", 0.0124, 0.6998, 0.661], ["Si", 0.8253, 0.6266, 0.8567], ["O", 0.0463, 0.8788, 0.806], ["O", 0.8219, 0.1303, 0.3422], ["Si", 0.9723, 0.2071, 0.7862], ["Si", 0.6136, 0.9213, 0.0335], ["Si", 0.2506, 0.6022, 0.8364], ["O", 0.227, 0.0077, 0.8277], ["Si", 0.2467, 0.465, 0.1739], ["O", 0.3346, 0.2123, 0.4249], ["O", 0.0419, 0.0998, 0.7173], ["O", 0.5268, 0.4307, 0.7264], ["O", 0.2033, 0.6763, 0.9436], ["O", 0.4758, 0.1016, 0.6228], ["O", 0.5353, 0.4649, 0.4965], ["O", 0.0202, 0.8024, 0.4185], ["O", 0.9457, 0.3414, 0.2942], ["Si", 0.5679, 0.3282, 0.024], ["O", 0.7339, 0.4223, 0.5618], ["O", 0.1986, 0.1928, 0.2566], ["O", 0.0921, 0.3847, 0.6441], ["Si", 0.1268, 0.8421, 0.3491], ["O", 0.7785, 0.6799, 0.5387], ["Si", 0.31, 0.7065, 0.2484], ["O", 0.2291, 0.3896, 0.0612], ["O", 0.6781, 0.3629, 0.345], ["O", 0.7674, 0.867, 0.3789], ["O", 0.8939, 0.9161, 0.6592], ["O", 0.9863, 0.3451, 0.0601], ["Si", 0.6781, 0.3157, 0.2183], ["Si", 0.6048, 0.1245, 0.598], ["Pr", 0.6068, 0.6159, 0.6171], ["O", 0.361, 0.5216, 0.8667], ["O", 0.4065, 0.8398, 0.8538], ["Si", 0.1244, 0.9821, 0.7484], ["Si", 0.2454, 0.2837, 0.3481], ["O", 0.7778, 0.6383, 0.9782], ["Pr", 0.9091, 0.5112, 0.6363], ["Pr", 0.6376, 0.0262, 0.3243], ["Si", 0.4379, 0.1133, 0.0881], ["O", 0.7488, 0.5617, 0.7618], ["O", 0.6032, 0.7209, 0.4269], ["O", 0.0911, 0.9229, 0.2433], ["O", 0.318, 0.5899, 0.1665], ["Pr", 0.8009, 0.7384, 0.1396], ["O", 0.896, 0.3048, 0.7167], ["O", 0.4703, 0.0987, 0.2166], ["Si", 0.9434, 0.1846, 0.3113], ["Pr", 0.0575, 0.5446, 0.0088], ["O", 0.506, 0.0094, 0.0157], ["O", 0.674, 0.2574, 0.9687], ["O", 0.8853, 0.1467, 0.8717], ["Pr", 0.3161, 0.021, 0.298], ["Pr", 0.1866, 0.7138, 0.5641], ["O", 0.5522, 0.4434, 0.9387], ["Pr", 0.7169, 0.3389, 0.7963], ["Si", 0.1457, 0.4343, 0.5265], ["O", 0.2775, 0.2971, 0.7268], ["Pr", 0.1358, 0.1957, 0.074], ["O", 0.5974, 0.2398, 0.5089], ["O", 0.0892, 0.9665, 0.0372], ["O", 0.1853, 0.706, 0.3126], ["O", 0.2668, 0.6853, 0.7296], ["O", 0.4762, 0.922, 0.3899], ["O", 0.1631, 0.4907, 0.8223], ["O", 0.5861, 0.3892, 0.1454], ["O", 0.3008, 0.3944, 0.2802], ["O", 0.0158, 0.125, 0.4088], ["Si", 0.4754, 0.7817, 0.429], ["Pr", 0.745, 0.9753, 0.7715], ["O", 0.2627, 0.4909, 0.5476], ["O", 0.5327, 0.6409, 0.8126], ["O", 0.1467, 0.3366, 0.4287], ["O", 0.4004, 0.7005, 0.3469], ["O", 0.3146, 0.8328, 0.1806], ["Si", 0.5299, 0.7838, 0.8521], ["O", 0.31, 0.077, 0.0775], ["Pr", 0.2636, 0.8786, 0.9877], ["Pr", 0.3733, 0.9345, 0.6829], ["O", 0.5824, 0.7922, 0.9744], ["Pr", 0.8216, 0.1256, 0.0616], ["O", 0.6603, 0.1645, 0.7148], ["Pr", 0.8981, 0.9829, 0.4741], ["O", 0.8888, 0.9305, 0.1321], ["O", 0.0118, 0.7433, 0.1236], ["O", 0.6684, 0.173, 0.1907], ["O", 0.7923, 0.3392, 0.1509], ["Si", 0.4867, 0.5045, 0.8367], ["O", 0.9379, 0.5452, 0.8453], ["O", 0.6849, 0.0194, 0.5469], ["Si", 0.643, 0.3769, 0.4753], ["O", 0.1819, 0.9214, 0.6384], ["O", 0.7162, 0.9741, 0.964], ["O", 0.1208, 0.5074, 0.2019], ["O", 0.0557, 0.5424, 0.4961], ["Si", 0.914, 0.3889, 0.1669], ["O", 0.798, 0.6458, 0.3201], ["O", 0.0777, 0.2799, 0.8416], ["Pr", 0.4019, 0.3249, 0.5811], ["O", 0.4615, 0.2445, 0.0308], ["O", 0.9085, 0.5357, 0.1575], ["Si", 0.7409, 0.7289, 0.4171], ["O", 0.2217, 0.8941, 0.4231], ["O", 0.6497, 0.8937, 0.1594], ["O", 0.9756, 0.1473, 0.1832], ["Si", 0.9573, 0.8099, 0.7306], ["O", 0.434, 0.766, 0.5575], ["O", 0.8539, 0.7668, 0.8106], ["Si", 0.1623, 0.3568, 0.7607], ["O", 0.5948, 0.8503, 0.7524]]}, "run_times": ["r²SCAN and HSE06 on the channel's crystal in our DFT code (8 atoms): 227 s on 16 vCPUs (AMD EPYC).", "melt, quench and vibrations of the glass with PET-MAD, 6 runs (112 atoms): 1,250 to 3,687 s each on 4 vCPUs (AMD EPYC, Intel Xeon).", "r²SCAN relaxation of the glass in our DFT code, 6 runs (112 atoms): 266 to 708 s each on 16 vCPUs (Intel Xeon).", "levels of the glass in our DFT code, once with HSE06 and twice with dielectric-dependent PBE0, 6 runs (112 atoms): 241 to 460 s each on 16 vCPUs (AMD EPYC, Intel Xeon).", "melt and quench of the insulator on the channel with PET-MAD, 10 runs (230 atoms): 433 to 1,594 s each on 16 vCPUs (AMD EPYC, Intel Xeon).", "r²SCAN relaxation of the stack in our DFT code, 10 runs (230 atoms): 248 to 857 s each on 16 vCPUs (AMD EPYC, Intel Xeon)."]}